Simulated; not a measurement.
{"formula": "In3AlSb4", "space_group": "P-43m", "property": "core-level shift in X-ray photoemission", "of": {"line": "Sb 3d", "reference": "antimony, in space group 166"}, "method": {"name": "r²SCAN without spin–orbit coupling, with a core electron taken out of one atom in a supercell of 32 atoms, and the valence electrons relaxed (ΔSCF). Our own script subtracts the reference crystal's result", "program": "VASP 6.6.1, with our DFT code and pydefect 0.10.1 for a charged supercell's images", "known_error": "In our tests on 31 lines of mostly covalent crystals with a gap and no oxygen or halogen, it missed the measured shifts by 0.3 eV on average, usually too high, and by about 0.9 in diamond, AlN and ZnS, while in ionic oxides most shifts were about 1 eV too high."}, "notes": ["The hole leaves the supercell charged. The screening part includes a correction of +0.15 eV for its periodic images, with the electrons' permittivity of 13.3 that our DFT code gives in r²SCAN.", "Counted from the valence band's top, as the known error's measurements of such crystals are too, a shift tells as much of that top as of the atom's charge. Counted from the Fermi level, as most spectra are, the line would lie higher by up to that top's real distance from the conduction band. The top is r²SCAN's, whose error differs between kinds of state, so a small shift between two crystals with unlike tops may be the functional's.", "If the valence band's top is mainly of the p states of Sb, spin–orbit coupling would raise it, and the shift with it, by tenths of an eV.", "A positive shift is a higher binding energy than the reference's. The initial-state part is from the level's depth in the ground state, and the screening part is positive where the hole is screened less well than in the reference. Satellites, vibrations and surfaces are left out.", "The level's depth is from the crystal's own cell, and the screening part from two runs of the supercell with the same settings, with the hole and without. There the hole's atom is a species of its own, and the others may have softer PAW files.", "The reference was calculated at its measured structure.", "The remaining notes are on the crystal's structure and ground state.", "Without spin–orbit coupling, a narrow gap in r²SCAN+rVV10 of a compound of Sb, Te, Hg or Tl can be too wide as well as too narrow.", "With spin–orbit coupling a gap in r²SCAN+rVV10 is usually too narrow, so it needn't be nearer the real one than the gap without."], "structure": {"cell": {"a": 6.427}, "sites": [["In", "3c", 0, 0.5, 0.5], ["Al", "1a", 0, 0, 0], ["Sb", "4e", 0.2415, 0.2415, 0.2415]], "relaxed_in": "r²SCAN+rVV10", "starting_structure": "an ordered model of a disordered alloy, made by putting other elements into a structure from the Materials Project or the Crystallography Open Database and relaxing it with the learned potential PET-OMat"}, "values": {"binding_energy_from_the_valence_band_top_eV": 527.44, "binding_energy_shift_eV": -0.76, "initial_state_part_eV": -1.12, "screening_part_eV": 0.36, "counted_from": "the valence band's top", "reference_counted_from": "the Fermi level"}, "ground_state": {"method": "r²SCAN+rVV10", "program": "our DFT code", "energy_above_hull_meV_per_atom": 6, "magnetic_order": "none"}, "notes_on_the_results": {"notes": ["The remaining notes are on the crystal's structure and ground state.", "Another structure of this formula, one built by analogy with a form of In₃GaSb₄, in space group I-42m, lies 5 meV per atom below the crystal."]}, "run_times": {"this_property": ["Our DFT code, r²SCAN DFPT permittivity and Born charges with their ground state (8 atoms, 128 k-points, further k-points of its own for the field's response): 32 s on 16 vCPUs (AMD EPYC).", "pydefect, image-charge correction: 2 s on 4 vCPUs (AMD EPYC).", "Its runs, timed or not, include those on its reference."]}}